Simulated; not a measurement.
{"formula": "RhSbSe", "space_group": "P2_13", "property": "point defect", "of": {"defect": "S on Se's site"}, "method": {"name": "HSE06 supercell at one k-point, with the atoms held where r²SCAN left them after a search in PBEsol, and corrected for its size", "program": "VASP 6.6.1, with our DFT code for the band gap and the permittivities, and pydefect 0.10.1 for the correction", "known_error": "This sort of defect wasn't checked systematically, but donors' levels deeper than 0.1 eV were 0.3 eV from measured ones on average, and anion vacancies' 0.5 eV."}, "notes": ["An electron that might trap itself beside it wasn't sought. Only the nearest neighbours are listed, so longer bonds may be left out."], "caution": "The crystal's structure or ground state is in some doubt; see the notes after the results.", "values": {"host_band_gap_eV": 1.19, "stable_charges": [0], "transition_levels": []}, "structure": {"cell": {"a": 6.224}, "sites": [["Rh", "4a", 0.2539, 0.2539, 0.2539], ["Sb", "4a", 0.6271, 0.6271, 0.6271], ["Se", "4a", 0.8713, 0.8713, 0.8713]], "relaxed_in": "r²SCAN", "starting_structure": "a calculated one from the Materials Project"}, "ground_state": {"method": "r²SCAN", "program": "our DFT code", "energy_above_hull_meV_per_atom": 0, "magnetic_order": "none"}, "notes_on_the_results": {"notes": ["Charges from +2 to −2 were calculated, in a supercell of 48 atoms whose images lie 10.8 Å apart. There, at one mean-value k-point, away from Γ, VASP relaxed 15 defect structures with PBEsol, and then, with r²SCAN, the best at each charge that the defect held. A relaxation stops, often at its first step in the second functional, once it is predicted to gain under 4 meV more in the first or 8 meV in the second, and that gain is counted. One that runs out of steps may have up to 50 meV left. The size correction (after Kumagai and Oba) uses a static permittivity of 25.", "VASP then ran HSE06 on one of the defect's structures and on the perfect cell, with the atoms held. Those are the states that were stable in r²SCAN or might become so, and the hybrid hasn't tested any other charge. The valence-band top is the perfect cell's highest level, moved by r²SCAN's step from its k-point to the true top, and the gap of 1.2 eV is HSE06's by our DFT code. These values leave out spin–orbit coupling, which narrows the ground state's gap by 0.05 eV.", "The defect is neutral at every Fermi level, with no level found in the gap. No positive state was found to be stable in the gap. No negative state was found to be stable in the gap.", "Counting from the valence-band top, the study from r²SCAN's energies, in the same gap, has no level in the gap.", "At a charge of 0, it has 3 Rh at 2.52 Å and 1 Sb at 2.55 Å, where Se had 3 Rh at 2.57 Å and 1 Sb at 2.63 Å.", "The remaining notes are on the crystal's structure and ground state.", "Without spin–orbit coupling, a narrow gap in r²SCAN of a compound of Sb, Te, Hg or Tl can be too wide as well as too narrow."]}, "run_times": {"this_property": ["Our DFT code, HSE06 single point with band energies (12 atoms, 54 k-points, bands at 5 k-points): 1.7 min on 16 vCPUs (AMD EPYC).", "Our DFT code, HSE06 single point (12 atoms, 54 k-points): 33 s on 16 vCPUs (AMD EPYC).", "Our DFT code, r²SCAN single point with band energies (12 atoms, 5×5×5 k-mesh, bands at 4 k-points): 10 s on 4 vCPUs (AMD EPYC).", "Our DFT code, r²SCAN DFPT Γ-point phonons, permittivity and Born charges with their ground state (12 atoms, 5×5×5 k-mesh, further k-points of its own for the field's response): 73 s on 16 vCPUs (AMD EPYC).", "pydefect, finite-size charge corrections, 12 runs: 2 s each on 4 vCPUs (Intel Xeon), summing to 24 s.", "Its runs, timed or not, include those on the perfect crystal, and the semilocal search for the defect's structures."]}}